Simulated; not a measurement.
{"formula": "Na2PuBr5", "space_group": "Cmcm", "property": "refractive index and optical absorption", "method": {"name": "r²SCAN+rVV10 by independent particles, moved to HSE06's gap, without excitons, local fields, phonons or spin–orbit coupling", "program": "dft", "known_error": "We have no test on magnets, and in our tests on 54 other crystals with direct gaps over 1.2 eV, it missed the refractive index measured below the gap by 3% on average."}, "notes": ["Spin–orbit coupling, which is left out, splits a partly filled f shell, and may change the gap and this spectrum markedly.", "The onsets share the error of HSE06's gap. We have no test on such magnets, and in our tests on four magnetic dioxides of actinides HSE06 missed the measured gap by 0.3 eV on average.", "Coordinates of k are in the reciprocal axes of the conventional cell.", "The remaining notes are on the crystal's structure and ground state.", "A partly filled 5f shell has several states in r²SCAN, and a calculation can end in one that is up to 0.1 eV per atom above the lowest, with another gap and another ranking of the magnetic orders.", "r²SCAN puts the filled 5f levels of plutonium too high and the empty ones too low, so the real gap may be much wider than r²SCAN's, as it was by 1.5 to 2 eV in our tests of three dioxides.", "r²SCAN+rVV10 can choose the wrong magnetic order, or give one to a crystal that really has none."], "caution": "Some of these results are doubtful; see the notes after them.", "structure": {"cell": {"a": 5.751, "b": 13.723, "c": 14.216}, "sites": [["Na", "8f", 0, 0.1533, 0.0543], ["Pu", "4c", 0, 0.8013, 0.25], ["Br", "4c", 0, 0.2561, 0.25], ["Br", "8f", 0, 0.0469, 0.6198], ["Br", "8f", 0, 0.323, 0.584]], "relaxed_in": "r²SCAN+rVV10", "starting_structure": "a calculated one from the Alexandria database"}, "values": {"refractive_index_at_long_wavelengths": 1.65, "electronic_permittivity": 2.72, "refractive_index_at_589_nm": 1.67, "refractive_index_at_589_nm_by_polarisation": {"along a": 1.65, "along b": 1.67, "along c": 1.69}, "birefringence_at_long_wavelengths": 0.039, "birefringence_at_589_nm": 0.041, "abbe_number": 40, "onset_of_direct_absorption_at_1_per_μm_eV": 3.66, "onset_above_band_gap_eV": 0.16, "onset_of_direct_absorption_at_10_per_μm_eV": 6.13, "direct_absorption_at_589_nm_per_μm": 0, "efficiency_of_an_ideal_solar_cell_0.5_μm_thick_by_direct_absorption_percent": 0.3}, "ground_state": {"method": "r²SCAN+rVV10", "program": "dft", "energy_above_hull_meV_per_atom": 77, "magnetic_order": "ferromagnetic", "kind_of_order_is_decided_in_this_method": false}, "notes_on_the_results": {"notes": ["Every transition is moved up by 2.58 eV, which makes the least direct gap 3.53 eV, as in HSE06. The band gap in HSE06 is 3.50 eV, and without phonons nothing is absorbed between the two.", "The transition across r²SCAN+rVV10's least direct gap, at the zone-boundary point k = (0.5, 0.5, 0), is forbidden or nearly so: its Kane energy 2|p|²/m is under 0.01 eV. No transition at that point up to 3.0 eV higher has a mean Kane energy of 1 eV.", "Some polarisation reaches 1 per μm at 3.64 eV, and at 4.00 eV all of them do, a spread of 0.36 eV. By axis, it is first reached at 3.64 eV along a, 3.92 eV along b and 3.99 eV along c. In between, the strongest absorption falls back to 0.19 per μm, at 3.87 eV.", "Up to 11 eV, the mean ε₂, smoothed by 0.1 eV, has peaks of 0.13 at 4.5 eV, 1.6 at 6.8 eV and 2.9 at 9.3 eV.", "The shift exceeds the gap that it corrects, so the strength of the absorption near the edge is uncertain. Where that absorption is strong, the index is uncertain too, even at long wavelengths. In a magnet one shift for all transitions is crude, and those within an ion's own shell, which colour many such crystals, are missing. With Pu, spin–orbit coupling could lower the edge by anything from almost nothing to about 1.2 eV, and no value from this spectrum is corrected for that. If p, d or f levels of Pu form a band edge, spin–orbit coupling mixes them, which can brighten a weak or forbidden transition, though not one that parity forbids, and can shrink the spread between polarisations. r²SCAN+rVV10 misplaces the f levels of Pu, so the transitions from or to them are unreliable.", "The remaining notes are on the crystal's structure and ground state.", "The ground state's moments on plutonium are the spins alone, without the orbital moments that spin–orbit coupling brings. The real moments on plutonium, and their order, may be quite different, or they may vanish.", "The magnetic order is undecided, since the lowest states are too close to rank with confidence."]}, "run_times": {"this_property": ["HSE06 single point with band energies, 2 runs (16 atoms, 24 k-points, bands at 5 k-points, spin-polarised): 7.5 to 9.5 min each on 32 vCPUs (Intel Xeon).", "PBEsol+U single point, 2 runs (16 atoms, 9 k-points, spin-polarised): 21 to 29 s each on 4 vCPUs (Intel Xeon).", "PBEsol+U search for the lowest filling of the orbitals (16 atoms, 9 k-points, spin-polarised, light settings): 94 s on 4 vCPUs (Intel Xeon).", "r²SCAN+rVV10 single point with independent-particle optics, 2 runs (16 atoms, 80 k-points, spin-polarised): 89 s (1 k-point for the optics, 51 empty bands) and 10 min (120 empty bands, k·p interpolation between the k-points) on 16 vCPUs (Intel Xeon).", "Together these used 12 vCPU-hours."]}}